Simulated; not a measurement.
{"formula": "Sr2Pt4Ga3Ge", "space_group": "P-4m2", "property": "plasma frequency and Fermi velocity", "method": {"name": "r²SCAN", "program": "The DFT code and BoltzTraP2 26.3.1", "known_error": "In our tests on 28 metals, its plasma frequencies missed the measured ones by 13% in the median and were mostly too high, most of all in the magnets Fe and FeSn, at 1.7 and 2.6 times the measured."}, "notes": ["BoltzTraP2 interpolated the bands from 660 irreducible k-points. The sums over the Fermi surface are at 300 K, without spin–orbit coupling. The plasma frequency is Drude's, unscreened. All electrons are taken to have one mean free path λ, which isn't calculated. Correlations that make electrons heavier are left out."], "values": {"plasma_frequency_eV": 4.45, "rms_fermi_velocity_1e5_m_per_s": 5.76, "resistivity_times_mean_free_path_1e-16_ohm_m2": 15.2, "lowest_plasma_frequency_eV": 2.71, "highest_plasma_frequency_eV": 5.11, "resistivity_times_mean_free_path_along_best_axis_1e-16_ohm_m2": 11.8, "resistivity_times_mean_free_path_along_worst_axis_1e-16_ohm_m2": 37.7}, "structure": {"cell": {"a": 4.45, "c": 9.978}, "sites": [["Sr", "2g", 0, 0.5, 0.248], ["Pt", "1a", 0, 0, 0], ["Pt", "1b", 0.5, 0.5, 0], ["Pt", "2g", 0, 0.5, 0.6239], ["Ga", "1c", 0.5, 0.5, 0.5], ["Ga", "2g", 0, 0.5, 0.8767], ["Ge", "1d", 0, 0, 0.5]], "relaxed_in": "r²SCAN", "starting_structure": "a calculated one from the Alexandria database"}, "ground_state": {"method": "r²SCAN", "program": "dft", "energy_above_hull_meV_per_atom": 4, "magnetic_order": "none"}, "notes_on_the_results": {"notes": ["The plasma frequency is 5.11 eV in the ab plane and 2.71 along c, with a root mean square of 4.45. On their own k-mesh, these sums have 0.45 states per eV and atom at the Fermi level.", "The resistivity times λ is 11.8 × 10⁻¹⁶ Ω m² in the ab plane and 37.7 along c, with a harmonic mean of 15.2."]}, "run_times": {"this_property": ["r²SCAN single point with band energies (10 atoms, 256 k-points, bands at 50 k-points): 35 s on 4 vCPUs (AMD EPYC).", "r²SCAN single point with band energies, 6 runs (10 atoms, 256 k-points): from 18 s (bands at 270 k-points) to 37 s (bands at 320 k-points) on 16 vCPUs (AMD EPYC), summing to 2.9 min.", "BoltzTraP2, band interpolation and Boltzmann transport, 4 runs (10 atoms, 10 bands): from 5 s (50 irreducible k-points) to 9 s (660 irreducible k-points) on 4 vCPUs (AMD EPYC), summing to 28 s.", "Together these used 50 vCPU-minutes."]}}